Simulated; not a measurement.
{"formula": "BaCaTe4", "space_group": "P4/nbm", "property": "point defect", "of": {"defect": "I on Te's site"}, "method": {"name": "DD-RSH-CAM supercell at one k-point, with the atoms held where r²SCAN+rVV10 left them after a search in PBEsol, and corrected for its size", "program": "VASP 6.6.1, with our DFT code for the band gap and the permittivities, and pydefect 0.10.1 for the correction", "known_error": "Seventeen donors' levels were 0.19 eV from measured ones on average, but the six deeper than 0.1 eV were 0.4 off and the worst 1.7."}, "notes": ["Charges from +1 to −1 were calculated, in a supercell of 48 atoms whose images lie 13.0 Å apart. There, at one mean-value k-point, away from Γ, VASP relaxed eleven defect structures with PBEsol, and then, with r²SCAN+rVV10, the best at each charge that the defect held. A relaxation stops, often at its first step in the second functional, once it is predicted to gain under 4 meV more in the first or 8 meV in the second, and that gain is counted. One that runs out of steps may have up to 50 meV left. The size correction (after Kumagai and Oba) uses a static permittivity of 10.6 to 14.0 by axis.", "Only the nearest neighbours are listed, so longer bonds may be left out."], "caution": "Some of these results are doubtful; see the notes after them.", "values": {"host_band_gap_eV": 0.97, "stable_charges": [1, 0, -1], "transition_levels": [{"charges": "+1/0", "above_valence_band_eV": 0.1, "below_conduction_band_eV": 0.87}, {"charges": "0/-1", "above_valence_band_eV": 0.43, "below_conduction_band_eV": 0.54}]}, "structure": {"origin_choice": 2, "cell": {"a": 7.005, "c": 8.461}, "sites": [["Ba", "2a", 0.25, 0.25, 0], ["Ca", "2b", 0.25, 0.25, 0.5], ["Te", "8m", 0.1091, 0.8909, 0.2734]], "relaxed_in": "r²SCAN+rVV10", "starting_structure": "a calculated one from the Alexandria database"}, "ground_state": {"method": "r²SCAN+rVV10", "program": "our DFT code", "energy_above_hull_meV_per_atom": 34, "magnetic_order": "none"}, "notes_on_the_results": {"notes": ["VASP then ran DD-RSH-CAM on three of the defect's structures and on the perfect cell, with the atoms held. Those are the states that were stable in r²SCAN or might become so, and the hybrid hasn't tested any other charge. The valence-band top is the perfect cell's highest level, moved by r²SCAN's step from its k-point to the true top, and the gap of 1.0 eV is DD-RSH-CAM's by our DFT code. These values leave out spin–orbit coupling, which narrows the ground state's gap by 0.05 eV. DD-RSH-CAM's share of exact exchange falls from 100% at short range to 12% at long range, which is the inverse of the crystal's electronic permittivity, and is half way between at 0.4 Å.", "As the Fermi level rises through the gap, the defect's charge goes from +1 to 0, then −1. (+1/0) lies 0.10 eV above the valence-band top and 0.87 eV below the conduction-band bottom. (0/−1) lies 0.43 eV above the valence-band top and 0.54 eV below the conduction-band bottom.", "Counting from the valence-band top, the study from r²SCAN+rVV10's energies, in HSE06's gap of 0.9 eV, has (0/−1) at 0.32 eV. That puts (0/−1) 0.53 eV below HSE06's conduction-band bottom.", "At a charge of +1, it has 2 Te at 3.18 to 3.68 Å, 2 Ca at 3.38 to 3.40 Å and 2 Ba at 3.58 Å, where Te had 2 Te at 2.79 to 3.82 Å, 2 Ca at 3.31 Å and 2 Ba at 3.56 Å. At a charge of 0, with one unpaired electron and 59% of the atoms' spin on one Te, it has 5 Te at 3.27 to 3.88 Å, 2 Ca at 3.31 Å and 2 Ba at 3.54 Å, where Te had 5 Te at 2.79 to 3.82 Å, 2 Ca at 3.31 Å and 2 Ba at 3.56 Å. At a charge of −1, it has 2 Ca at 3.18 to 3.23 Å, 2 Ba at 3.45 to 3.49 Å and 4 Te at 3.48 to 3.80 Å, where Te had 4 Te at 2.79 to 3.82 Å, 2 Ca at 3.31 Å and 2 Ba at 3.56 Å, and lies 0.4 Å off the site.", "The level (+1/0) lies so near the valence-band top that the charge +1 may not be stable.", "The remaining notes are on the crystal's structure and ground state.", "In r²SCAN+rVV10, a gap as narrow as this crystal's is often half the real one, or less."]}, "run_times": {"this_property": ["Our DFT code, r²SCAN DFPT permittivity and Born charges with their ground state (12 atoms, 64 k-points, further k-points of its own for the field's response): 39 s on 16 vCPUs (AMD EPYC).", "Our DFT code, RPA@r²SCAN dielectric matrix at one q-point with its ground state (12 atoms, 2 k-points, 1,732 empty bands, 150 eV screening cutoff): 47 s on 16 vCPUs (AMD EPYC).", "Our DFT code, DD-RSH-CAM single point (12 atoms, 32 k-points): 90 s on 16 vCPUs (AMD EPYC).", "Our DFT code, DD-RSH-CAM's screened stand-in single point with band energies (12 atoms, 32 k-points, bands at 1 k-point): 2.1 min on 16 vCPUs (Intel Xeon).", "Our DFT code, r²SCAN single point, 2 runs (12 atoms): 8 s (36 k-points) and 15 s (96 k-points) on 4 vCPUs.", "Our DFT code, r²SCAN single point with band energies, 3 runs (12 atoms): from 11 s (54 k-points, bands at 4 k-points) to 2.0 min (64 k-points, bands at 39 k-points) on 4 vCPUs, summing to 2.4 min.", "Our DFT code, HSE06 single point with band energies (12 atoms, 32 k-points, bands at 1 k-point): 91 s on 16 vCPUs (Intel Xeon 6975P-C).", "Our DFT code, r²SCAN DFPT Γ-point phonons, permittivity and Born charges with their ground state (12 atoms, 64 k-points, further k-points of its own for the field's response): 81 s on 16 vCPUs (AMD EPYC).", "pydefect, finite-size charge corrections, 12 runs: 2 to 3 s each on 4 vCPUs (AMD EPYC), summing to 33 s.", "Its runs, timed or not, include those on the perfect crystal, and the semilocal search for the defect's structures."]}}